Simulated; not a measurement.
{"material": "amorphous Ge₂₅Sn₁₂Te₆₃", "nominal_atomic_percent": {"Ge": 25.0, "Sn": 12.0, "Te": 63.0}, "how_its_cells_were_made": "A learned potential (a NEP) cooled 6 melts of about 100 atoms (starting temperature 1200 K) at 0.7 to 2.1 K/ps, under 0.3 GPa, and another, PET-MAD, annealed them. VASP, in r²SCAN+rVV10 without spin, then relaxed each glass's atoms and volume at 0 K. The melts were cooled under a load, which was chosen to bring six trial glasses near their measured densities. So fast a quench leaves more disorder than a real glass has, and the composition may really crystallise or unmix.", "cells": 6, "density": {"method": "The volume that VASP's r²SCAN+rVV10 gave after the learned potential's quench.", "known_error": "It was about 4% under the measured density in 32 chalcogenide glasses and films.", "g_per_cm3": 5.65}, "thermal_conductivity": {"method": "Calculated by the harmonic theory of Allen and Feldman, in r²SCAN+rVV10 without spin, by our plane-wave PAW DFT code. That relaxed each cell's atoms again at its volume, to 0.003 eV/Å, and found its force constants by perturbation theory, at 300 eV and Γ. They were interpolated to 4×4×4 wavevectors, with the long-ranged forces of the Born charges. Those forces are left out in cells 1, 2, 3, 5 and 6, where the filled and empty levels at that k-point, which may be a defect's, lie within 0.5 eV, and the levels there are smeared by 0.05 eV. A mode's diffusivity sums its couplings to the others by the heat flux, and we gave that sum's delta function a Gaussian's standard deviation of 0.28 to 0.29 meV, which is four spacings of the lower half of the modes. The modes have Bose–Einstein statistics, and the structure is frozen at every temperature. Anharmonicity, the long free paths of sound waves, any electrons' heat and a film's interfaces are left out.", "known_error": "It usually reads low, and it failed its check on changes. For about 35 chalcogenide glasses and films at room temperature, it gave a median of about 0.75 of the measured value, and 0.6 to 1.15 for eight in ten. Most bulk selenides read about 0.7, as did Ge₂Sb₂Te₅, the best-measured film, while one laboratory's films and two Te-rich glasses mostly read high. It followed the changes among bulk Ge–Ga–Se glasses, but among like tellurides it did worse than assuming none. Other temperatures are unchecked, and many such glasses soften or crystallise below 600 K.", "numerical_tests": "In tests on about ten chalcogenide cells, another k-point moved the value at 300 K by up to 4%, and the recommended 500 eV by about 1% at most. Leaving out the Born charges' forces lowered it by 2 to 6%. VASP's force constants, with our own sum, gave 7% more in one cell. Twice the atoms moved GeSe₂'s by −1 ± 3%.", "cautions": ["Some of these results are doubtful; see the notes after them."], "at_300_k_w_per_m_k": 0.15, "its_standard_error_over_the_cells": 0.004, "by_cell_at_300_k_w_per_m_k": {"1": 0.165, "2": 0.158, "3": 0.139, "4": 0.151, "5": 0.148, "6": 0.136}, "thermal_diffusivity_at_300_k_mm2_per_s": 0.123, "by_temperature_w_per_m_k": {"100 K": 0.141, "150 K": 0.146, "200 K": 0.148, "250 K": 0.149, "300 K": 0.15, "400 K": 0.15, "500 K": 0.15, "600 K": 0.15}, "notes_on_the_results": {"cautions": ["In cell 2, some interpolated modes away from Γ are imaginary, and are left out."]}}, "minimum_thermal_conductivity": {"method": "Cahill and Pohl's formula, for comparison, with the speeds of sound from Voigt's averages of VASP's r²SCAN+rVV10 elastic constants. For those a learned potential proposed how the ions follow a strain.", "known_error": "It reads high. For about 35 chalcogenides, the value at 300 K was a median 1.3 times the measured one, and 1.1 to 2.1 for eight in ten. Such cells' Young's moduli average about 14% under the measured ones, so the speeds are probably a little low.", "longitudinal_and_transverse_speeds_km_per_s": [2.41, 1.3], "at_300_k_w_per_m_k": 0.27, "at_high_temperature_w_per_m_k": 0.27}, "thermodynamics": {"method": "Our harmonic sums over the same r²SCAN+rVV10 modes of our DFT code, at constant volume.", "known_error": "They weren't checked against measurements. They leave out anharmonicity, expansion, the glass transition and the configurational entropy.", "heat_capacity_j_per_g_k": {"100 K": 0.18, "150 K": 0.2, "200 K": 0.209, "250 K": 0.213, "300 K": 0.215, "400 K": 0.218, "500 K": 0.219, "600 K": 0.22}, "vibrational_entropy_at_300_k_j_per_k_and_mole_of_atoms": 48.2, "zero_point_energy_mev_per_atom": 18.9}, "vibrations": {"method": "Our sums over the same harmonic r²SCAN+rVV10 modes and Allen–Feldman diffusivities of our DFT code, with the cells pooled. A participation ratio is 1 where all atoms share a mode's energy equally.", "known_error": "They weren't checked against measurements. In four cells of various glasses, VASP's wavenumbers agreed within about 5 cm⁻¹ (root mean square). So small a cell describes the lowest band poorly, and overstates a localised mode's participation ratio.", "columns": ["per cent of the modes", "their mean diffusivity in mm²/s", "per cent of the conductivity at 300 K", "their mean participation ratio at Γ", "per cent of the infrared intensity at Γ, by the Born charges of cell 4"], "by_wavenumber_per_cm": {"0 to 20": [3.0, 0.489, 12.3, 0.38, 0.7], "20 to 40": [11.4, 0.282, 26.9, 0.47, 3.4], "40 to 60": [15.6, 0.196, 25.4, 0.49, 10.3], "60 to 80": [15.7, 0.139, 18.1, 0.46, 12.4], "80 to 100": [10.8, 0.079, 7.0, 0.31, 15.5], "100 to 120": [8.8, 0.055, 4.0, 0.24, 18.7], "120 to 140": [9.2, 0.048, 3.6, 0.23, 10.2], "140 to 160": [6.7, 0.027, 1.5, 0.13, 9.3], "160 to 180": [5.2, 0.011, 0.5, 0.07, 5.9], "180 to 200": [3.4, 0.008, 0.2, 0.05, 4.3], "200 to 220": [5.6, 0.01, 0.4, 0.06, 4.9], "220 to 240": [3.6, 0.005, 0.1, 0.04, 3.1], "240 to 260": [0.8, 0.002, 0.0, 0.03, 1.3], "260 to 280": [0.2, 0.0, 0.0, 0.02, 0.0]}}, "notes_on_the_results": {"remarks": ["2 of the 6 melts showed Bragg peaks at first, and ended amorphous only when cooled again, faster."]}, "run_times": ["r²SCAN+rVV10 relaxation, perturbation theory and Allen–Feldman sums in our DFT code, 5 runs (100 atoms): 1,880 to 2,954 s each on 16 vCPUs (AMD EPYC).", "r²SCAN+rVV10 relaxation, perturbation theory with a field and Allen–Feldman sums in our DFT code (100 atoms): 3,009 s on 16 vCPUs (AMD EPYC)."]}